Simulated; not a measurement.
{"formula": "ZnSiAs2", "space_group": "I-42d", "property": "point defect", "of": {"defect": "Si vacancy"}, "method": {"name": "r²SCAN supercell at one k-point, searched from several starting structures in PBEsol, corrected for its size, and set against HSE06's band edges", "program": "VASP 6.6.1, with our DFT code for the band edges and the permittivity, and pydefect 0.10.1 for the correction", "known_error": "This sort of defect wasn't checked systematically, but donors' levels deeper than 0.1 eV were 0.4 eV from measured ones on average, and anion vacancies' 0.6 eV; formation energies were 0.5 eV off for Schottky and Frenkel pairs, nearly all in halides, and a like calculation of neutral oxygen vacancies was 0.8 eV off."}, "notes": ["The remaining notes are on the crystal's structure and ground state.", "The gap in r²SCAN is typically 20 to 30% too narrow, by our tests."], "caution": "Some of these results are doubtful; see the notes after them.", "structure": {"cell": {"a": 5.606, "c": 10.926}, "sites": [["Zn", "4a", 0, 0, 0], ["Si", "4b", 0, 0, 0.5], ["As", "8d", 0.2628, 0.25, 0.125]], "relaxed_in": "r²SCAN", "starting_structure": "a calculated one from the Materials Project"}, "values": {"host_band_gap_eV": 1.77, "stable_charges": [2, 1, 0, -2, -3, -4], "further_charges_may_be_stable": true, "transition_levels": [{"charges": "+2/+1", "above_valence_band_eV": 0.14, "below_conduction_band_eV": 1.63}, {"charges": "+1/0", "above_valence_band_eV": 0.42, "below_conduction_band_eV": 1.34}, {"charges": "0/-2", "above_valence_band_eV": 1.05, "below_conduction_band_eV": 0.72}, {"charges": "-2/-3", "above_valence_band_eV": 1.19, "below_conduction_band_eV": 0.58}, {"charges": "-3/-4", "above_valence_band_eV": 1.59, "below_conduction_band_eV": 0.17}], "formation_energy_with_fermi_level_at_valence_band_top_eV": {"+2": 1.61, "+1": 1.75, "0": 2.17, "-2": 4.28, "-3": 5.46, "-4": 7.06}, "formation_energy_with_fermi_level_in_mid_gap_eV": 2.17, "growth_for_these_energies": {"favours_the_defect": "most", "chemical_potentials_from_elements_at_0_K_eV": {"Si": -0.45}, "in_equilibrium_with": ["solid ZnAs₂ from the Materials Project"]}, "opposite_growth": {"chemical_potentials_from_elements_at_0_K_eV": {"Si": 0.0}, "in_equilibrium_with": ["elemental Si"], "adds_to_formation_energy_eV": 0.45}, "unpaired_electrons": {"+2": 0, "+1": 1, "0": 0, "-2": 2, "-3": 1, "-4": 0}}, "ground_state": {"method": "r²SCAN", "program": "our DFT code", "energy_above_hull_meV_per_atom": 0, "magnetic_order": "none"}, "notes_on_the_results": {"notes": ["Charges from +2 to −4 were calculated, in a supercell of 48 atoms whose images lie 10.4 Å apart. There, at one mean-value k-point, away from Γ, VASP relaxed 42 defect structures with PBEsol, and then, with r²SCAN, the best at each charge that the defect held. A relaxation stops, often at its first step in the second functional, once it is predicted to gain under 4 meV more in the first or 8 meV in the second, and that gain is counted. One that runs out of steps may have up to 50 meV left. The size correction (after Kumagai and Oba) uses a static permittivity of 12.6.", "Aligned by the mean electrostatic potential, HSE06's valence-band top lies 0.22 eV below r²SCAN's, and its conduction-band bottom 0.12 eV above r²SCAN's, whose gap is 1.43 eV with the supercell's settings. Unless it is said below, a deep level stays put while those edges move, so its depth changes by that edge's shift.", "The level (0/−2) takes more than one electron at once (negative U), and there the charge −1 lies 0.24 eV higher.", "At a charge of −4, its 4 nearest As (at first 2.37 Å away) move about 0.2 Å inwards. At a charge of −3, with one unpaired electron and 54% of the atoms' spin on two As, its 4 nearest As (at first 2.37 Å away) move about 0.2 Å inwards. At a charge of −2, with two unpaired electrons and 54% of the atoms' spin on three As, its 4 nearest As (at first 2.37 Å away) move by 0.1 to 0.3 Å inwards. At a charge of 0, one As atom nearby moves 2.1 Å, into the empty site, and then has 3 As at 2.47 to 2.50 Å. At a charge of +1, with one unpaired electron and 41% of the atoms' spin on one Si, one As atom nearby moves 2.1 Å, into the empty site, and then has 3 As at 2.47 Å.", "At a charge of −1 the defect can capture an electron from the conduction-band bottom, which frees 0.95 eV. Its luminescence isn't settled, since its level (−1/−2) turns on whether one of its orbitals moves with a band edge, which is in doubt, so these numbers are only for information. The atoms then move, by 2.0 amu^½ Å in mass-weighted distance, and give 0.13 eV to phonons, so the emission peaks at 0.83 eV. Of that relaxation, 0.03 eV is the correction for the cell's size, mostly for the ions' polarisation beyond it. The motion and its forces are only those within the cell. By the forces that set off that motion, the phonons' mean energy is 27 meV, and so the Huang–Rhys factor is 4.7. That makes the band 0.14 eV wide at half its height in the cold, and 0.20 eV at 300 K. The two states' parabolas cross 1.3 eV up, which is the classical barrier to capture without light. Any error in HSE06's gap passes into these energies. This capture is at the level (−1/−2), 0.81 eV above the valence-band top and 0.95 eV below the conduction-band bottom. That isn't among the levels above, since the state at a charge of −1 misses being stable by 0.24 eV where it comes nearest. In that state, with one unpaired electron and 41% of the atoms' spin on one As, its 4 nearest As (at first 2.37 Å away) move about 0.2 Å inwards.", "At a charge of −2 or above, the vacancy's holes can bond the anions around it in many ways. So further starting structures brought those anions together, or moved one towards the empty site. The most promising new structures, if any, were also relaxed in r²SCAN, and count where it finds them clearly lower. A still lower one isn't ruled out. That near the valence-band top, and at so high a charge, (+2/+1) may not lie in the gap at all, given the error of the correction for the cell's size. That near the conduction-band bottom, and at so high a charge, (−3/−4) may not lie in the gap at all, given the error of the correction for the cell's size.", "With the Fermi level at the conduction-band bottom, Zn on Si's site and a distant vacancy of Zn together cost 2.0 eV less, so there this vacancy may turn into such a pair.", "These numbers aren't settled, and are only for information. With the Fermi level at the valence-band top, the formation energy came out at 3.46 eV at a charge of −1.", "The size correction reaches 3.1 eV, so the energy at a charge of −3 and −4 is less sure. The level (+2/+1) lies inside r²SCAN's own valence band, and would leave the gap if it moved with that edge to HSE06's. Its structure at a charge of +2 isn't described here, and may differ by bonds that are broken or made. Each charge's spin was chosen at a k-point that splits degenerate levels, and in PBEsol unless another came close there, so a higher one may be the true one. At a charge of 0 and +1 it has in effect become As on Si's site beside a vacancy of As. No barrier to that change was calculated, so a plain vacancy may persist, with other levels. Only the nearest neighbours are listed, so longer bonds may be left out."]}, "run_times": {"this_property": ["Our DFT code, r²SCAN single point (8 atoms, 75 k-points): 4 s on 4 vCPUs (AMD EPYC).", "Our DFT code, HSE06 single point with band energies (8 atoms, 5×5×5 k-mesh, bands at 3 k-points): 44 s on 16 vCPUs (AMD EPYC).", "Our DFT code, r²SCAN single point with band energies (8 atoms, 5×5×5 k-mesh, bands at 4 k-points): 4 s on 4 vCPUs (AMD EPYC).", "Our DFT code, r²SCAN DFPT Γ-point phonons, permittivity and Born charges with their ground state (8 atoms, 147 k-points, 9×9×9 k-mesh for the density and further k-points of its own for the field's response): 49 s on 16 vCPUs (AMD EPYC).", "pydefect, finite-size charge corrections, 41 runs: 2 s each on 4 vCPUs, summing to 82 s.", "Its runs, timed or not, include those on the perfect crystal, and any on an element, but not those behind its hull of competing phases."]}}